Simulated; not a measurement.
{"formula": "V2PtGa", "space_group": "P4/mmm", "property": "magnetic moments under pressure", "method": {"name": "r²SCAN, from cells of slightly less and more volume with the shape and atoms relaxed, at 0 K", "program": "dft", "known_error": "In our tests of r²SCAN on three strongly magnetic metals, the net moment's fall with pressure was within 12% of the measured one in two of them, but three times too small in YFe₂, and in 29 crystals whose d ln m/d ln V was 1 or more, another meta-GGA found no magnetic order in half, and typically differed by a factor of two in the rest."}, "notes": ["r²SCAN can give V, Cr or Mn moments that are too large, or that the real metal lacks, and may then make it far too soft. In one test, on ten metals in which a third or more of the atoms were of those elements and had at least 1 μB, three bulk moduli were 24 to 43% below the measured ones, and the rest within 18%.", "The values leave out spin–orbit coupling.", "The remaining notes are on the crystal's structure and ground state.", "r²SCAN can give a metal moments that are too large, or that the real one lacks, and can choose the wrong order."], "structure": {"cell": {"a": 3.713, "c": 4.152}, "sites": [["V", "2e", 0, 0.5, 0.5], ["Pt", "1a", 0, 0, 0], ["Ga", "1c", 0.5, 0.5, 0]], "relaxed_in": "r²SCAN", "starting_structure": "a calculated one from the Alexandria database"}, "values": {"log_moment_slope_with_log_volume": 2.16, "hydrostatic_bulk_modulus_GPa": 165}, "ground_state": {"method": "r²SCAN", "program": "dft", "energy_above_hull_meV_per_atom": 18, "magnetic_order": "antiferromagnetic"}, "notes_on_the_results": {"notes": ["With 2% less and more volume (steps of 0.02 in ln V), and the shape and atoms relaxed, in the same magnetic order, the pressure changes by +3.46 and −3.14 GPa, which is a bulk modulus of 165 GPa. Each 1% of volume changes a by 0.37% and c by 0.26%.", "The integral of the spin density's size, which is 0.85 μB per atom, changes by −4.39% when squeezed and by +4.27% when stretched, so d ln m/d ln V is 2.16."]}, "run_times": {"this_property": ["r²SCAN relaxation in a fixed cell, 5 runs (4 atoms, 3,600 k-points, spin-polarised, 1 step): 15 to 21 s each on 16 vCPUs (AMD EPYC), summing to 87 s."]}}